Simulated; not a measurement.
{"formula": "SbTe", "space_group": "Imm2", "property": "electric field gradients and quadrupole couplings", "method": {"name": "r²SCAN+rVV10", "program": "dft", "known_error": "In our tests on 74 crystals, 83 quadrupole couplings of various elements lay typically 10% from the measured ones, and within 25% four times in five, though small ones can be far off."}, "notes": ["The gradients are for atoms at rest. Vzz is the tensor's principal value of largest size. A coupling is the size of eQVzz/h, for the isotope's tabulated quadrupole moment Q (Stone, IAEA, INDC(NDS)-0833, 2021).", "Spin–orbit coupling is left out, which can move the gradients at and beside Sb and Te. In our tests it moved some heavy elements' by next to nothing, and Bi's in Bi₂Se₃ by over half."], "caution": "The crystal's structure or ground state is in some doubt; see the notes after the results.", "structure": {"cell": {"a": 4.187, "b": 15.042, "c": 4.277}, "sites": [["Sb", "4d", 0, 0.0975, 0], ["Te", "4d", 0, 0.3601, 0.0517]], "relaxed_in": "r²SCAN+rVV10", "starting_structure": "a calculated one from the Alexandria database"}, "values": {"sites": {"Sb": {"Vzz_1e21_V_per_m2": -14.3, "asymmetry": 0.11, "Vzz_axis": "at 89° to its shortest bond (to Te)", "isotope": "121Sb", "quadrupole_coupling_size_MHz": 187, "highest_NQR_line_MHz": 56.1}, "Te": {"Vzz_1e21_V_per_m2": -51.6, "asymmetry": 0.06}}}, "ground_state": {"method": "r²SCAN+rVV10", "program": "dft", "energy_above_hull_meV_per_atom": 72, "magnetic_order": "none"}, "notes_on_the_results": {"notes": ["Among the atoms of Sb, Vzz lies along 2 different directions.", "By Löwdin's projections, Sb's p orbital along the axis of Vzz holds 1.08 electrons, and the two across it 0.94 each on average. These counts move charge from anions to cations, so they compare only between sites with like neighbours, and to about 0.03 electron. In our tests an imbalance of under 0.2 electron followed the gradient poorly.", "The remaining notes are on the crystal's structure and ground state.", "Another structure of this formula, one from the Materials Project in space group P-3m1, lies 69 meV per atom below the crystal.", "The ground state's bands, in r²SCAN+rVV10, touch or overlap only slightly, and that functional can close a real gap."]}, "run_times": {"this_property": ["r²SCAN+rVV10 single point with electric field gradients (4 atoms, 288 k-points): 16 s on 4 vCPUs (AMD EPYC).", "r²SCAN+rVV10 single point (4 atoms, 288 k-points): 19 s on 4 vCPUs (AMD EPYC).", "Together these used 2.3 vCPU-minutes."]}}